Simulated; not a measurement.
{"formula": "C7H7Cl2NO2S", "space_group": "P-1", "property": "refractive index and optical absorption", "method": {"name": "r²SCAN+rVV10 by independent particles, moved to HSE06's gap, without excitons, local fields, phonons or spin–orbit coupling", "program": "dft", "known_error": "In our tests on three crystals of molecules or rare-gas atoms the refractive index was 6 to 9% too high, partly because their relaxed cells are denser than the measured ones."}, "notes": ["Local fields, which are strong in a molecule or a molecular ion, would lower the index most along its bonds, and can halve the birefringence, though they hardly changed a carbonate's.", "The onsets rest on HSE06's gap, which is too narrow in such crystals, and leave out excitons, which lower a real edge and so take back much of that error, or reverse it. In our two tests, that gap lay 0.3 and 0.4 eV above the measured edge of absorption.", "Coordinates of k are in the reciprocal axes of the conventional cell.", "The remaining notes are on the crystal's structure and ground state.", "In a crystal of molecules, the gap in r²SCAN+rVV10 was typically 35 to 45% narrower than by G₀W₀ in our tests."], "values": {"refractive_index_at_long_wavelengths": 1.78, "electronic_permittivity": 3.17, "refractive_index_at_589_nm": 1.82, "refractive_index_at_589_nm_by_polarisation": {"at 49° from a": 1.57, "at 18° from c": 1.87, "at 41° from b": 2.0}, "birefringence_at_long_wavelengths": 0.382, "birefringence_at_589_nm": 0.43, "abbe_number": 25, "onset_of_direct_absorption_at_1_per_μm_eV": 4.55, "onset_above_band_gap_eV": 0.05, "onset_of_direct_absorption_at_10_per_μm_eV": 4.61, "direct_absorption_at_589_nm_per_μm": 0, "efficiency_of_an_ideal_solar_cell_0.5_μm_thick_by_direct_absorption_percent": 0.0}, "structure": {"cell": {"a": 5.089, "b": 8.243, "c": 10.827, "alpha": 79.57, "beta": 90.3, "gamma": 82.92}, "sites": [["C", "2i", 0.05, 0.269, 0.3448], ["C", "2i", 0.0617, 0.2836, 0.0875], ["C", "2i", 0.1002, 0.8186, 0.8412], ["C", "2i", 0.1049, 0.8252, 0.7115], ["C", "2i", 0.2163, 0.3686, 0.2727], ["C", "2i", 0.2211, 0.3764, 0.1432], ["C", "2i", 0.2469, 0.7814, 0.2674], ["H", "2i", 0.0465, 0.2622, 0.4455], ["H", "2i", 0.0705, 0.2878, -0.0128], ["H", "2i", 0.0998, 0.7531, 0.2036], ["H", "2i", 0.1609, 0.7905, 0.3581], ["H", "2i", 0.3271, 0.8955, 0.227], ["H", "2i", 0.3516, 0.4505, 0.0857], ["H", "2i", 0.3661, 0.4244, 0.4351], ["O", "2i", 0.3216, 0.3635, 0.6067], ["O", "2i", 0.371, 0.3891, 0.8304], ["N", "2i", 0.3828, 0.4481, 0.3396], ["S", "2i", 0.4883, 0.3811, 0.7111], ["Cl", "2i", 0.2836, 0.9403, 0.913], ["Cl", "2i", 0.2982, 0.9522, 0.6175]], "relaxed_in": "r²SCAN+rVV10", "starting_structure": "a measured one from the Crystallography Open Database"}, "ground_state": {"method": "r²SCAN+rVV10", "program": "dft", "energy_above_hull_meV_per_atom": 289, "magnetic_order": "none"}, "notes_on_the_results": {"notes": ["Every transition is moved up by 0.82 eV, which makes the least direct gap 4.55 eV, as in HSE06. The band gap in HSE06 is 4.50 eV, and without phonons nothing is absorbed between the two.", "The transition across r²SCAN+rVV10's least direct gap, at a point near k = (0.52, 0.29, −0.16), is allowed: its Kane energy 2|p|²/m is 1.01 eV, as a mean over polarisations.", "Some polarisation reaches 1 per μm at 4.55 eV, and at 4.83 eV all of them do, a spread of 0.28 eV. The first polarisation lies at 44° from a and the last at 38° from b, 87° apart.", "Up to 12 eV, the mean ε₂, smoothed by 0.1 eV, has peaks of 5.2 at 5.2 eV, 3.0 at 6.0 eV and 3.9 at 11.3 eV.", "The remaining notes are on the crystal's structure and ground state.", "Its volume ends 7% smaller than in the measured structure from which it began. The calculation leaves out thermal and zero-point expansion."]}, "run_times": {"this_property": ["HSE06 single point with band energies (40 atoms, 12 k-points, bands at 6 k-points): 28 s on 16 vCPUs (Intel Xeon).", "r²SCAN+rVV10 single point with independent-particle optics (40 atoms, 48 k-points, 12-point k-mesh for the optics, 175 bands, k·p interpolation between the k-points): 66 s on 16 vCPUs (Intel Xeon).", "r²SCAN+rVV10 single point with independent-particle optics (40 atoms, 48 k-points, 1 k-point for the optics, 63 empty bands): 24 s on 16 vCPUs (Intel Xeon).", "Together these used 31 vCPU-minutes."]}}